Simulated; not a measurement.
{"formula": "BaIn2Sn2", "space_group": "I4/mmm", "property": "electric field gradients and quadrupole couplings", "method": {"name": "r²SCAN", "program": "dft", "known_error": "In our tests on 74 crystals, 83 quadrupole couplings of various elements lay typically 10% from the measured ones, and within 25% four times in five, though small ones can be far off."}, "notes": ["The gradients are for atoms at rest. Vzz is the tensor's principal value of largest size. A coupling is the size of eQVzz/h, for the isotope's tabulated quadrupole moment Q (Stone, IAEA, INDC(NDS)-0833, 2021).", "Spin–orbit coupling is left out, which can move the gradients at and beside In and Sn. In our tests it moved some heavy elements' by next to nothing, and Bi's in Bi₂Se₃ by over half.", "The remaining notes are on the crystal's structure and ground state.", "r²SCAN puts grey tin, the reference for Sn, about 0.1 eV per atom too far below white tin, the metal (against the real difference in Mehl et al., arXiv:2010.07168). So a metal's formation energy can be about 0.1 eV too high for each Sn atom, as our fit to measured intermetallics also finds, with a wide scatter. That changes its energy above the hull only where elemental Sn is a competing phase."], "caution": "Some of these results are doubtful; see the notes after them.", "structure": {"cell": {"a": 5.316, "c": 11.125}, "sites": [["Ba", "2a", 0, 0, 0], ["In", "4e", 0, 0, 0.3735], ["Sn", "4d", 0, 0.5, 0.25]], "relaxed_in": "r²SCAN", "starting_structure": "a calculated one from the Open Quantum Materials Database"}, "values": {"sites": {"Ba": {"Vzz_1e21_V_per_m2": -0.93, "asymmetry": 0.0, "isotope": "137Ba", "quadrupole_coupling_size_MHz": 5.31, "highest_NQR_line_MHz": 2.66}, "In": {"Vzz_1e21_V_per_m2": -6.42, "asymmetry": 0.0, "Vzz_axis": "along c (towards a neighbouring In)", "isotope": "115In", "quadrupole_coupling_size_MHz": 120, "highest_NQR_line_MHz": 20.0}, "Sn": {"Vzz_1e21_V_per_m2": -15.3, "asymmetry": 0.0}}}, "ground_state": {"method": "r²SCAN", "program": "dft", "energy_above_hull_meV_per_atom": 16, "magnetic_order": "none"}, "notes_on_the_results": {"notes": ["By Löwdin's projections, In's p orbital along the axis of Vzz holds 0.76 electrons, and the two across it 0.68 each on average. These counts move charge from anions to cations, so they compare only between sites with like neighbours, and to about 0.03 electron. In our tests an imbalance of under 0.2 electron followed the gradient poorly.", "At Ba and Sn, a coarser mesh of k-points may change the gradient by up to a quarter, or by 0.04 × 10²¹ V/m² where it is small."]}, "run_times": {"this_property": ["r²SCAN single point with electric field gradients (5 atoms, 3,200 k-points): 9 s on 16 vCPUs (AMD EPYC).", "r²SCAN single point with electric field gradients (5 atoms, 1,152 k-points): 14 s on 4 vCPUs (AMD EPYC).", "r²SCAN single point (5 atoms, 600 k-points): 12 s on 4 vCPUs (AMD EPYC).", "Together these used 4.1 vCPU-minutes."]}}